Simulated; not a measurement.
{"formula": "MgHg4S5", "space_group": "P3m1", "property": "lattice thermal conductivity", "of": {"temperature_K": 300}, "method": {"name": "the phonons' Boltzmann equation with three-phonon, four-phonon and isotope scattering, and wave-like tunnelling between branches, on forces from r²SCAN+rVV10", "program": "The DFT code, phono3py 4.13 and FourPhonon 1.3, with our own scripts for the force constants", "known_error": "In our tests near 300 K, some in PBEsol, crystals that were too anharmonic for this method or had imaginary modes came out at 0.3 to 4 times the measured value."}, "notes": ["Mg and Hg are ordered here on sites with like surroundings, over which a real sample may mix them at random. The conductivity is the ordered model's. Scattering by disorder is left out, so the disordered alloy's may be several times lower, above all where it mixes unlike masses.", "An element's sites are numbered in the order in which the structure lists them.", "Wavevectors q are in the reciprocal axes of the conventional cell.", "The values leave out spin–orbit coupling.", "The remaining notes are on the crystal's structure and ground state.", "The ground state's two gaps alone don't show whether spin–orbit coupling has inverted the bands."], "caution": "Some of these results are doubtful; see the notes after them.", "structure": {"cell": {"a": 4.138, "c": 33.705}, "sites": [["Mg", "1a", 0, 0, 0], ["Mg", "1a", 0, 0, 0.1949], ["Hg", "1a", 0, 0, 0.3927], ["Hg", "1a", 0, 0, 0.596], ["Hg", "1a", 0, 0, 0.7995], ["Hg", "1b", "1/3", "2/3", 0.0954], ["Hg", "1b", "1/3", "2/3", 0.2905], ["Hg", "1b", "1/3", "2/3", 0.4943], ["Hg", "1b", "1/3", "2/3", 0.6977], ["Hg", "1b", "1/3", "2/3", 0.901], ["S", "1a", 0, 0, 0.1221], ["S", "1a", 0, 0, 0.3169], ["S", "1a", 0, 0, 0.5203], ["S", "1a", 0, 0, 0.7237], ["S", "1a", 0, 0, 0.9272], ["S", "1b", "1/3", "2/3", 0.0196], ["S", "1b", "1/3", "2/3", 0.2145], ["S", "1b", "1/3", "2/3", 0.4185], ["S", "1b", "1/3", "2/3", 0.622], ["S", "1b", "1/3", "2/3", 0.8254]], "relaxed_in": "r²SCAN+rVV10", "starting_structure": "a calculated one from the Alexandria database"}, "values": {"conductivity_W_per_m_K": null}, "ground_state": {"method": "r²SCAN+rVV10", "program": "dft", "energy_above_hull_meV_per_atom": 52, "magnetic_order": "none"}, "notes_on_the_results": {"notes": ["The conductivity isn't settled, since at 300 K the calculated widths of its phonons are on average 12.6% of their frequencies, and we trust this perturbation theory only up to 8%. Without four-phonon scattering, whose calculated rates are unsure once they are so high, the mean width would be 4.8%. The fitted force constants give no imaginary phonon.", "The solution itself came to 1.07 W/(m K), as a mean over directions. That and the figures below may be far off, and count as no values. In our tests, crystals that were too anharmonic mostly came out at 0.4 to 0.9 times their measured conductivities, but CuI at 4 times. The force constants were fitted to the forces in 70 randomly displaced supercells, without the long-range forces of Born charges, for which the crystal's gap in r²SCAN+rVV10 is too narrow.", "By direction, the solution came to 1.37 W/(m K) in the plane of a and b, and 0.48 along c.", "The heat capacity is 1.54 MJ/(m³ K). In displacements as large as classical thermal motion's, the cubic forces are 27% of the harmonic ones. The strongest bonds set that figure, which says little of a loosely held atom. Over all the modes, most of which carry little heat, the phonons' widths are on average 12.6% of their frequencies, and would be 4.8% without four-phonon scattering. Four-phonon collisions make 31% of the scattering of those that carry the heat.", "Half of the heat is carried by phonons below 109 cm⁻¹, and nine tenths below 174, in a spectrum that reaches 370. Half is carried by free paths of over 10 nm, in modes that hold 2.0% of the heat capacity. Half is carried by phonons that are faster than 2.7 km/s, and half by those that live longer than 3.3 ps. These medians follow whichever modes still carry the heat, so more scattering can raise them. Those figures are of the mean over directions. In the worst one, half of the heat is carried by modes that hold 0.04% of the heat capacity, and the carriers' velocities have a median component that way of 1.3 km/s, and their lifetimes a median of 58 ps. In the best, those are 1.4%, 2.3 km/s and 3.2 ps.", "By frequency, in steps of 25 cm⁻¹ from zero, the shares of the heat are 16, 6, 7, 10, 32, 17, 3, 2, 2 and 2%, with 4% above 250. By branch, counted from the lowest at each wavevector, the first 6 carry 4, 4, 1, 1, 3 and 0%, and the other 54 together 85%.", "These are the 8 modes with the largest shares of the heat on this mesh of 363 wavevectors, each with its number of equivalent wavevectors, its frequency, speed and lifetime, and their joint share: branch 5 at q = (0, 0, 1/3), ×2, 12 cm⁻¹, 3.7 km/s, 63 ps, 2.9%; branch 28 at q = (1/11, 1/11, 1/3), ×12, 109 cm⁻¹, 4.5 km/s, 3.6 ps, 2.4%; branch 27 at q = (1/11, 1/11, 1/3), ×12, 103 cm⁻¹, 4.7 km/s, 3.2 ps, 2.3%; branch 1 at q = (1/11, 0, 0), ×6, 9 cm⁻¹, 1.2 km/s, 25 ps, 1.4%; branch 27 at q = (2/11, 0, 1/3), ×6, 115 cm⁻¹, 4.7 km/s, 3.4 ps, 1.2%; branch 27 at q = (2/11, 0, 0), ×6, 115 cm⁻¹, 4.7 km/s, 3.4 ps, 1.2%; branch 27 at q = (0, 2/11, 1/3), ×6, 115 cm⁻¹, 4.7 km/s, 3.4 ps, 1.2%; branch 26 at q = (2/11, 2/11, 1/3), ×12, 113 cm⁻¹, 2.8 km/s, 4.6 ps, 1.2%. The modes nearest Γ also stand for the longer waves that the mesh misses, so their shares, and those of the lowest frequencies, depend on the mesh. The four-phonon rates are sampled at random, so the lifetime and share of a mode that is scattered mostly that way can be far off.", "It would be 97% higher without four-phonon scattering, 2% higher with one isotope of each element, and 1% lower by relaxation times, which treat every collision as resisting the flow. The rise without four-phonon scattering is more than those collisions' share suggests, partly since it rests on modes with little other scattering, which are sampled coarsely. Tunnelling between modes gives 17% of it, or 0.18 W/(m K), which is left out of the shares of the heat above. In grains of 100 nm, whose walls scatter every phonon, it is 0.97 W/(m K), or 91% as much. That includes 0.18 W/(m K) of tunnelling, which was calculated again with the walls' scattering added to the modes' widths. Of the heat in those grains, tunnelling aside, half is carried below 109 cm⁻¹ and nine tenths below 186, and the lowest three branches carry 8%. With tunnelling, the conductivity within such a grain is 1.27 W/(m K) along a, 1.27 along b and 0.38 along c. Tunnelling isn't calculated again for the mean values without four-phonon scattering and with one isotope of each element, but is held at 0.18 W/(m K).", "By the fitted force constants, the lowest optical mode at Γ is 12 cm⁻¹, moving the atoms mostly perpendicular to c, with 86% of its kinetic energy on Hg (21% on Hg3 and 18% on Hg1) and 13% on S; and the lowest mode of the waves that double the cell, at A, is 6 cm⁻¹, moving the atoms mostly perpendicular to c, with 86% of its kinetic energy on Hg (19% on Hg2 and 18% on Hg6) and 14% on S. Under 40 cm⁻¹ the fit can be off by tens of cm⁻¹, and can hide a weak instability. A mode can be low because its atoms are heavy, so these shares needn't show which atom is held most loosely.", "At 300 K its phonons are strongly damped. Heat then also shifts their frequencies, which is left out, and can change the value by a third or more. This cell is nearly made up of copies of a smaller one, whose branches it folds together, so tunnelling's share isn't settled. In our test, on structures that a learned potential relaxed and with its forces, practically pure MgO, Si and AlN in cells of 16 to 64 atoms got 11 to 25% less conductivity than in their own cells, and up to 22% of it counted as tunnelling, against under 1%.", "Its harmonic spectrum, by frozen waves, leaves it unsettled whether any mode is imaginary.", "The remaining notes are on the crystal's structure and ground state.", "In r²SCAN+rVV10, a gap as narrow as this crystal's is often half the real one, or less."]}, "run_times": {"this_property": ["Drawing of randomly displaced supercells: 2 s on 4 vCPUs (AMD EPYC).", "r²SCAN+rVV10 single point, 74 runs: from 30 s (60 atoms, 16 k-points) to 2.0 min (100 atoms, 12 k-points) on 16 vCPUs, summing to 77 min.", "phono3py and FourPhonon, phonon Boltzmann transport with three-phonon scattering and randomly sampled four-phonon processes, after a fit of force constants to given forces (20 atoms, 363 three-phonon q-points): 7.5 min on 16 vCPUs (AMD EPYC).", "Together these used 23 vCPU-hours."]}}